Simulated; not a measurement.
{"formula": "Sr4ZnSi3", "space_group": "Pmm2", "property": "electric field gradients and quadrupole couplings", "method": {"name": "r²SCAN", "program": "dft", "known_error": "In our tests on 74 crystals, 83 quadrupole couplings of various elements lay typically 10% from the measured ones, and within 25% four times in five, though small ones can be far off."}, "notes": ["The gradients are for atoms at rest. Vzz is the tensor's principal value of largest size. A coupling is the size of eQVzz/h, for the isotope's tabulated quadrupole moment Q (Stone, IAEA, INDC(NDS)-0833, 2021). A site's number counts its element's sites in the structure's order."], "caution": "Some of these results are doubtful; see the notes after them.", "structure": {"cell": {"a": 4.201, "b": 4.71, "c": 11.644}, "sites": [["Sr", "1a", 0, 0, 0], ["Sr", "1b", 0, 0.5, 0.4901], ["Sr", "1c", 0.5, 0, 0.2736], ["Sr", "1d", 0.5, 0.5, 0.7738], ["Zn", "1a", 0, 0, 0.6842], ["Si", "1b", 0, 0.5, 0.1962], ["Si", "1c", 0.5, 0, 0.5662], ["Si", "1d", 0.5, 0.5, 0.075]], "relaxed_in": "r²SCAN", "starting_structure": "a calculated one from the Alexandria database"}, "values": {"sites": {"Sr1": {"Vzz_1e21_V_per_m2": -1.29, "asymmetry": 0.56, "isotope": "87Sr", "quadrupole_coupling_size_MHz": 9.53, "highest_NQR_line_MHz": 1.55}, "Sr2": {"Vzz_1e21_V_per_m2": 3.71, "asymmetry": 0.62, "isotope": "87Sr", "quadrupole_coupling_size_MHz": 27.3, "highest_NQR_line_MHz": 4.41}, "Sr3": {"Vzz_1e21_V_per_m2": 1.64, "asymmetry": 0.14, "isotope": "87Sr", "quadrupole_coupling_size_MHz": 12.1, "highest_NQR_line_MHz": 2.01}, "Sr4": {"Vzz_1e21_V_per_m2": -0.63, "asymmetry": 0.24, "isotope": "87Sr", "quadrupole_coupling_size_MHz": 4.62, "highest_NQR_line_MHz": 0.767}, "Zn": {"Vzz_1e21_V_per_m2": 8.49, "asymmetry": 0.42, "Vzz_axis": "along b", "isotope": "67Zn", "quadrupole_coupling_size_MHz": 25.1, "highest_NQR_line_MHz": 7.28}, "Si1": {"Vzz_1e21_V_per_m2": 3.78, "asymmetry": 0.89}, "Si2": {"Vzz_1e21_V_per_m2": 0.85, "asymmetry": 0.57}, "Si3": {"Vzz_1e21_V_per_m2": -3.69, "asymmetry": 0.99}}}, "ground_state": {"method": "r²SCAN", "program": "dft", "energy_above_hull_meV_per_atom": 51, "magnetic_order": "none"}, "notes_on_the_results": {"notes": ["At Sr1, Sr2, Sr3, Sr4, Si1, Si2 and Si3, a coarser mesh of k-points may change the gradient by up to a quarter, or by 0.04 × 10²¹ V/m² where it is small.", "Where the asymmetry is near 1, Vzz's sign and axis say little."]}, "run_times": {"this_property": ["r²SCAN single point with electric field gradients, 2 runs (8 atoms): 17 s (792 k-points) and 25 s (1,680 k-points) on 16 vCPUs (AMD EPYC)."]}}